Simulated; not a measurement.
{"material": "perovskite CaTiO₃ with 7 Sn for Ti in 8 formula units, with its cations in a quasi-random order, stress-free", "wanted": "its permittivity, soft modes and gap, as a capacitor's dielectric", "series": ["perovskite ATiO₃ with 7 Sn for Ti in 8 formula units, with its cations in a quasi-random order, stress-free: A changes", "perovskite CaTiO₃ with 7 M for Ti in 8 formula units, with its cations in a quasi-random order, stress-free: M changes", "perovskite CaTiO₃ with n times 1 Sn for Ti, with its cations in a quasi-random order, stress-free: the share changes"], "method": "Plane-wave PAW DFT in VASP 6.6.1 (a patched build, r10), at 0 K and without spin, in a neutral periodic cell, Ca₈TiSn₇O₂₄. It has a cutoff of 600 eV, mostly the GW potentials, a correction for Pulay stress, and 8 k-points, moved a quarter of a step off Γ. Its cations' order is the one in that cell whose pair correlations are nearest to a random alloy's. The learned potential PET-MAD searched for distortions from 34 shaken starts, and PBEsol relaxed its lowest minimum. Each functional relaxed the atoms and the lattice itself, and went on downhill wherever a vibration at Γ was unstable, alone or with a strain, whose stiffness was taken from the learned potential. So only distortions with this cell's period were tried. Force constants are by central differences: along all 117 directions in PBEsol, and along the soft and polar ones (20 in r²SCAN+rVV10 and 17 in the LDA) in the others, with PBEsol's between the rest. Optical permittivities and Born charges are by perturbation theory, which VASP doesn't have for meta-GGAs. So each permittivity that is labelled r²SCAN+rVV10 has that functional's structure and forces, but PBEsol's optical part and Born charges on that structure. For fields of 1 MV/cm, the atoms are relaxed at fixed strain under the field's forces on their zero-field Born charges, with the symmetry that the field leaves. Gaps are on a finer mesh through Γ. A hybrid's is for the r²SCAN+rVV10 structure, as PBEsol's gap there plus the hybrid's change from it on a coarse mesh. The dielectric-dependent hybrid is PBE0 with its share of exact exchange set to 1 over PBEsol's mean optical permittivity there.", "definitions": "Permittivities are relative and at fixed strain, for one domain with classical ions at 0 K, and have no part from moving walls, hopping defects or carriers. a, b and c are the conventional axes of the ideal perovskite structure, as this cell deforms them. Where it shears them, values along a, b and c are along the three perpendicular directions that lie nearest to them. A mean is a third of the trace. A numerical range is for every force constant being 0.1 eV/Å² stiffer or softer, and a permittivity is given as over a value where a direction that carries a dipole is too flat to resolve. The permittivity between two fields is the change in electric displacement over the change in field, each applied to the relaxed cell. An axis's soft mode is the lowest transverse vibration that gives at least a tenth of the ions' permittivity along it, or else the one that gives most. Where several give about a tenth, a slight change in the forces can change which that is. A negative frequency is an imaginary one. A polar distortion is one that allows a polarisation which the ions on their ideal sites wouldn't, and may be only a dopant's off-centring. Shifts are from the nearest ideal sites, less the anions' mean shift. Their polarisation has no part from the electrons, and includes that of the atoms that move around a dopant or vacancy, which isn't ferroelectricity. Space groups hold within 0.012 Å, and coordinations are Hoppe's effective ones. A cell's framework is the bonds of the cations on Ti's sites, up to 1.3 times each one's mean length. The cell counts as its phase while it keeps most of the ideal framework's bonds, gains few others, and keeps roughly its shape, so it may be tilted, distorted, or rebuilt around a dopant.", "known_errors": ["Against measurements, where the first method is judged by marks that were set beforehand. In these checks alone, a cell with any polar distortion counts as having a 1/ε of 0, since none of the measured crystals is ferroelectric.", "1/ε of zirconates, hafnates, scandates and like perovskites at room temperature, in r²SCAN+rVV10, PBEsol and the LDA: 22 values are off by a mean 10%, 13% and 11%, or with signs −2.5%, −8% and −2.3% (mark 20%). That passes.", "1/ε between undoped oxides or their axes, in r²SCAN+rVV10, PBEsol and the LDA: 20 changes are off by 23%, 24% and 26% of their mean size (mark 50%); the sign is right in 20, 20 and 20 of 20 (mark 80%). That passes. Scored again afterwards, with each polar cell's own permittivity: 20 changes are off by 24%, 26% and 26% of their mean size; the sign is right in 20, 19 and 20 of 20.", "1/ε with doping or alloying, in rutile, perovskites and MgO, where Al in rutile has only a sign, in r²SCAN+rVV10, PBEsol and the LDA: 7 changes are off by 132%, 122% and 136% of their mean size (mark 50%); the sign is right in 8, 5 and 7 of 10 (mark 80%). That misses. Scored again afterwards, with each polar cell's own permittivity: 7 changes are off by 62%, 72% and 63% of their mean size; the sign is right in 8, 6 and 7 of 10.", "The permittivity in a field has no check against measurements for such oxides.", "Undoped oxides' soft modes at room temperature, in r²SCAN+rVV10, PBEsol and the LDA: 11 values are off by a mean 17%, 27% and 15%, or with signs −14%, −27% and −9% (mark 15%). That misses.", "Undoped oxides' lattice constants at room temperature, in r²SCAN+rVV10, PBEsol and the LDA: 12 values are off by a mean 0.2%, 0.3% and 1.2%, or with signs −0.2%, −0.3% and −1.2% (mark 0.5%). That passes.", "Undoped oxides' optical permittivity, which for the first method is PBEsol's on its structure, in r²SCAN+rVV10, PBEsol and the LDA: 7 values are off by a mean 15%, 16% and 15%, or with signs 15%, 16% and 15% (mark 10%). That misses.", "Undoped oxides' gaps, mostly optical ones, in HSE06, the dielectric-dependent hybrid, r²SCAN+rVV10, PBEsol and the LDA: 18 values are off by a mean 8%, 6%, 29%, 42% and 40%, or with signs −2.6%, 3.0%, −29%, −42% and −40% (mark 10%); 11 changes are off by 38%, 20%, 38%, 48% and 43% of their mean size (mark 50%); the sign is right in 10, 11, 10, 9 and 10 of 11 (mark 80%). That passes.", "Undoped CaTiO₃'s permittivity in r²SCAN+rVV10 is about 290 to 590 along its axes, against a measured 170 at room temperature (quoted by Železný and others).", "A ferroelectric cell's permittivity is that of one frozen domain. So a dopant or strain that makes it more polar can lower it here, and yet raise it at room temperature, by bringing the Curie point nearer. No such permittivity has a check against measurements.", "A finer k-mesh moved a soft mode's force constant by up to 0.1 eV/Å² in rutile, anatase and SrTiO₃, which is about 3% of a permittivity of 100, and 30% of one of 1,000. Equivalent axes can differ by as much. Four cases were repeated whole on finer meshes, which moved their gaps by under 1%.", "In the first 63 repeats in Quantum ESPRESSO, with other potentials, PBEsol's 1/ε differed by a median 3%. Soft crystals differed more: KTaO₃'s permittivity was about 330 here and 2,500 there, and BaO's 109 and 75.", "A doped cell is one arrangement, and not an average over them. So the arrangement, and the cell's shape, can decide the sign of a change, and of a trend with the share.", "The learned potential slightly favours polar forms. Of the first 135 cells that were searched again from another seed, two ended lower, by 1 and 4 meV per formula unit. "], "static_permittivity_along_a_b_c": {"r²SCAN+rVV10": [17.7, 17.9, 24.1], "PBEsol": [19.5, 19.6, 29.6], "LDA": [17.8, 17.8, 26.5]}, "mean_static_permittivity": {"r²SCAN+rVV10": 19.9, "PBEsol": 22.9, "LDA": 20.7}, "optical_permittivity_along_a_b_c": {"PBEsol on the r²SCAN+rVV10 structure": [4.52, 4.51, 4.47], "PBEsol": [4.56, 4.54, 4.51], "LDA": [4.49, 4.47, 4.43]}, "along c (the most polarisable axis in PBEsol)": {"static_permittivity's_numerical_range": {"r²SCAN+rVV10": [23.3, 25.1], "PBEsol": [28.2, 31.3], "LDA": [25.4, 27.8]}, "permittivity_between_fields_of_±1_MV_per_cm": {"r²SCAN+rVV10": 24.0, "PBEsol": 29.5, "LDA": 26.5}, "polarisation_gained_in_each_field_uC_per_cm2": {"r²SCAN+rVV10": [2.04, 2.04], "PBEsol": [2.52, 2.52], "LDA": [2.26, 2.26]}, "energy_stored_in_each_field_J_per_cm3": {"r²SCAN+rVV10": [1.02, 1.02], "PBEsol": [1.26, 1.26], "LDA": [1.13, 1.13]}}, "soft_mode_along_a_b_c_per_cm": {"r²SCAN+rVV10": [238, 297, 118], "PBEsol": [199, 284, 107], "LDA": [298, 298, 112]}, "its_share_of_the_ions'_permittivity": {"r²SCAN+rVV10": [0.14, 0.2, 0.26], "PBEsol": [0.13, 0.19, 0.37], "LDA": [0.2, 0.17, 0.33]}, "the_cell's_lowest_and_highest_optical_vibration_per_cm": {"PBEsol": [84, 707]}, "gap_eV": {"r²SCAN+rVV10": 3.62, "PBEsol": 2.89, "LDA": 3.15, "HSE06": 4.62, "dielectric-dependent hybrid": 5.11}, "dielectric-dependent_hybrid's_share_of_exact_exchange": 0.222, "space_group": {"r²SCAN+rVV10": "P-1", "PBEsol": "P-1", "LDA": "P-1"}, "a_b_c_A": {"r²SCAN+rVV10": [3.932, 3.933, 3.92], "PBEsol": [3.937, 3.939, 3.926], "LDA": [3.899, 3.901, 3.885]}, "angles_deg": {"r²SCAN+rVV10": [90.1, 90.0, 91.7], "PBEsol": [90.1, 90.0, 91.8], "LDA": [90.1, 90.0, 92.0]}, "volume_per_formula_unit_A3": {"r²SCAN+rVV10": 60.6, "PBEsol": 60.86, "LDA": 59.05}, "mean_polar_shift_of_Ti_along_a_b_c_A": {"r²SCAN+rVV10": [0.0, 0.0, 0.0], "PBEsol": [0.0, 0.0, 0.0], "LDA": [0.0, 0.0, 0.0]}, "mean_angle_at_the_anions_that_join_octahedra_deg": {"r²SCAN+rVV10": 147.1, "PBEsol": 146.2, "LDA": 145.7}, "what_explains_them_in_r²SCAN+rVV10": {"by_element": {"Ca": {"mean_bond_A": 2.433, "shortest_bond_A": 2.301, "coordination": 6.7, "largest_shift_A": 0.34, "mean_PBEsol_born_charge_along_a_b_c_e": [2.49, 2.46, 2.38]}, "Sn": {"mean_bond_A": 2.058, "shortest_bond_A": 2.046, "coordination": 6.0, "largest_shift_A": 0.0, "mean_PBEsol_born_charge_along_a_b_c_e": [4.33, 4.33, 4.3]}, "Ti": {"mean_bond_A": 1.979, "shortest_bond_A": 1.976, "coordination": 6.0, "largest_shift_A": 0.0, "mean_PBEsol_born_charge_along_a_b_c_e": [5.83, 5.69, 5.74]}, "O": {"largest_shift_A": 0.64, "mean_PBEsol_born_charge_along_a_b_c_e": [-2.33, -2.32, -2.29]}}, "framework's_bonds": {"ideal": 48, "lost": 0, "new": 0}, "valence_edge": {"over_the_mean_potential_at_the_oxygen_cores_eV": 121.68, "elements'_shares": {"O": 0.93}}, "conduction_edge": {"over_the_mean_potential_at_the_oxygen_cores_eV": 125.3, "elements'_shares": {"O": 0.5, "Sn": 0.37, "Ca": 0.09}}}, "changes": {"from": "perovskite CaTiO₃, stress-free", "1000 over the mean static permittivity": {"r²SCAN+rVV10": 48.2, "PBEsol": 43.5, "LDA": 43.1, "methods_agree_on_the_sign": "yes", "note": "In PBEsol this change is only an estimate, since a direction in the cell that it's compared with is too flat to resolve. With a force constant of 0.02 eV/Å² there, 1000 over that cell's permittivity is 0.2, but it could be from 0 to 0.9."}, "the permittivity between fields of ±1 MV/cm along the most polarisable axis": {"r²SCAN+rVV10": -167.0, "PBEsol": -178.5, "LDA": -122.5, "methods_agree_on_the_sign": "yes"}, "the gap, in eV": {"r²SCAN+rVV10": 0.78, "PBEsol": 0.46, "LDA": 0.73, "HSE06": 0.65, "dielectric-dependent hybrid": 1.25, "methods_agree_on_the_sign": "yes"}}, "r²SCAN+rVV10_structure": {"cell_A": [[7.863, -0.12, 0.002], [-0.12, 7.866, -0.005], [0.002, -0.005, 7.84]], "fractional_positions": {"Ca": "0.0365 0.9776 0.9965; 0.9679 0.0176 0.5026; 0.0235 0.4712 0.9979; 0.9847 0.5363 0.5052; 0.5153 0.9637 0.9948; 0.4765 0.0288 0.5021; 0.5321 0.4824 0.9974; 0.4635 0.5224 0.5035", "Sn": "0.2500 0.2500 0.2500; 0.2500 0.2500 0.7500; 0.2500 0.7500 0.2500; 0.7500 0.2500 0.2500; 0.7500 0.2500 0.7500; 0.7500 0.7500 0.2500; 0.7500 0.7500 0.7500", "Ti": "0.2500 0.7500 0.7500", "O": "0.2840 0.3194 0.9998; 0.9985 0.1972 0.1934; 0.3027 0.0013 0.1961; 0.2160 0.1806 0.5002; 0.9987 0.1991 0.8046; 0.2960 0.9946 0.7960; 0.1906 0.7199 0.9933; 0.0021 0.8021 0.3024; 0.1973 0.4987 0.3039; 0.3094 0.7801 0.5067; 0.0081 0.7956 0.7023; 0.2040 0.5054 0.7040; 0.6750 0.2161 0.9995; 0.5015 0.3028 0.3066; 0.6984 0.9978 0.3075; 0.8250 0.2839 0.5005; 0.5013 0.3009 0.6954; 0.7000 0.9979 0.6945; 0.7819 0.8220 0.9994; 0.4979 0.6979 0.1976; 0.8016 0.5022 0.1925; 0.7181 0.6780 0.5006; 0.4919 0.7044 0.7977; 0.8000 0.5021 0.8055"}}, "run_times": ["a search with the learned potential PET-MAD, 3 runs (20 to 40 atoms): 67 to 93 s each on 16 vCPUs (AMD EPYC, Intel Xeon).", "PBEsol relaxation in VASP, 2 runs (40 atoms): 295 to 334 s each on 32 vCPUs (AMD EPYC).", "PBEsol forces on displaced atoms in VASP, 8 runs (40 atoms): 1,498 to 4,187 s each on 32 vCPUs (AMD EPYC, Intel Xeon).", "r²SCAN+rVV10 relaxation in VASP (40 atoms): 768 s on 32 vCPUs (Intel Xeon).", "PBEsol permittivity and Born charges by perturbation theory in VASP, 2 runs (40 atoms): 2,320 to 3,313 s each on 32 vCPUs (AMD EPYC, Intel Xeon).", "r²SCAN+rVV10 forces on displaced atoms in VASP, 7 runs (40 atoms): 855 to 1,562 s each on 32 vCPUs (AMD EPYC, Intel Xeon).", "r²SCAN+rVV10 relaxation under constant forces in VASP (40 atoms): 1,306 s on 32 vCPUs (AMD EPYC).", "r²SCAN+rVV10 levels on a fine mesh in VASP (40 atoms): 1,043 s on 32 vCPUs (AMD EPYC).", "PBEsol relaxation under constant forces in VASP (40 atoms): 426 s on 32 vCPUs (AMD EPYC).", "PBEsol levels on a fine mesh in VASP, 2 runs (40 atoms): 704 to 801 s each on 32 vCPUs (AMD EPYC).", "LDA relaxation in VASP (40 atoms): 596 s on 32 vCPUs (AMD EPYC).", "LDA forces on displaced atoms in VASP, 3 runs (40 atoms): 324 to 1,430 s each on 32 vCPUs (AMD EPYC).", "LDA permittivity and Born charges by perturbation theory in VASP (40 atoms): 1,852 s on 32 vCPUs (AMD EPYC).", "LDA relaxation under constant forces in VASP (40 atoms): 341 s on 32 vCPUs (AMD EPYC).", "LDA levels on a fine mesh in VASP (40 atoms): 560 s on 32 vCPUs (AMD EPYC).", "HSE06 single point in VASP, 3 runs (20 to 40 atoms): 344 to 1,452 s each on 32 vCPUs (AMD EPYC, Intel Xeon).", "dielectric-dependent hybrid single point in VASP (40 atoms): 1,253 s on 32 vCPUs (AMD EPYC).", "PBEsol relaxation in VASP, 4 runs (20 atoms): 103 to 178 s each on 16 vCPUs (AMD EPYC, Intel Xeon).", "PBEsol forces on displaced atoms in VASP, 4 runs (20 atoms): 582 to 704 s each on 16 vCPUs (AMD EPYC, Intel Xeon).", "r²SCAN+rVV10 relaxation in VASP, 2 runs (20 atoms): 630 to 691 s each on 16 vCPUs (AMD EPYC).", "PBEsol permittivity and Born charges by perturbation theory in VASP, 2 runs (20 atoms): 832 to 872 s each on 16 vCPUs (AMD EPYC).", "r²SCAN+rVV10 forces on displaced atoms in VASP, 5 runs (20 atoms): 498 to 1,066 s each on 16 vCPUs (AMD EPYC, Intel Xeon).", "LDA relaxation in VASP, 2 runs (20 atoms): 141 to 183 s each on 16 vCPUs (AMD EPYC, Intel Xeon).", "LDA forces on displaced atoms in VASP, 3 runs (20 atoms): 151 to 623 s each on 16 vCPUs (AMD EPYC).", "PBEsol levels on a fine mesh in VASP, 2 runs (20 atoms): 107 to 136 s each on 16 vCPUs (Intel Xeon)."]}